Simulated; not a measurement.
{"formula": "Rh5Pd2Pt5", "space_group": "C2/m", "property": "magnetocrystalline anisotropy and orbital moments", "method": {"name": "r²SCAN with spin–orbit coupling, in the projected form, by second variation, summed by tetrahedra, without the spins' canting", "program": "dft", "known_error": "On 20 ferromagnetic metals in our tests, given their measured structures and orders, it had the measured easy direction for 16 and the anisotropy constant within a factor of two for 10, but another order can reverse its sign. r²SCAN has no unique form for spins that can tilt. On 60 random magnets with small cells, in the DFT code but with smearing, older PAW data and coarser k-meshes, the spin–orbit part in its multicollinear form, which we trust less, differed from the projected form's by a median of 21%, and had the other sign for 6."}, "notes": ["The anisotropy field is 2K/M, the magnetic hardness is √(K/μ₀M²), and the bound on the energy product is for a coercivity as large as that field.", "With so heavy an element, second variation can be a third off a self-consistent result.", "The anisotropy is for 0 K, and includes the dipolar energy. We haven't tested the orbital moments against measurements.", "An element's sites are numbered as they come in the structure.", "The remaining notes are on the crystal's structure and ground state.", "The magnetic orders were compared without spin–orbit coupling, which is strong on Rh, and can change which is lowest.", "r²SCAN can give a metal moments that are too large, or that the real one lacks, and can choose the wrong order."], "structure": {"cell": {"a": 11.668, "b": 3.892, "c": 8.669, "beta": 116.56}, "sites": [["Rh", "2a", 0, 0, 0], ["Rh", "4i", 0.0824, 0, 0.7479], ["Rh", "4i", 0.1675, 0, 0.5], ["Pd", "4i", 0.4173, 0, 0.748], ["Pt", "2d", 0, 0.5, 0.5], ["Pt", "4i", 0.2513, 0, 0.2523], ["Pt", "4i", 0.3352, 0, 0.0003]], "relaxed_in": "r²SCAN", "starting_structure": "a calculated one from the Alexandria database"}, "values": {"anisotropy_constant_MJ_per_m3": 4.26, "anisotropy_energy_meV_per_magnetic_atom": 0.94, "easy_axis": "b", "hard_axis": "[0.36 0 1]", "direction_is_clear_of_the_k_point_error": true, "anisotropy_field_T": 23, "magnetic_hardness_parameter": 4.94, "bound_on_the_energy_product_kJ_per_m3": 44, "spin_magnetisation_T": 0.47, "orbital_moments_μB": {"spins along b": {"Rh1": 0.071, "Rh2": 0.053, "Rh3": 0.062, "Pd": 0.018, "Pt1": 0.094, "Pt2": 0.076, "Pt3": 0.068}, "spins along [1 0 −0.05]": {"Rh1": 0.071, "Rh2": 0.036, "Rh3": 0.052, "Pd": 0.024, "Pt1": 0.083, "Pt2": 0.085, "Pt3": 0.059}}}, "ground_state": {"method": "r²SCAN", "program": "dft", "energy_above_hull_meV_per_atom": 33, "magnetic_order": "ferromagnetic"}, "notes_on_the_results": {"notes": ["Spin–orbit coupling is added to the collinear state by second variation. In r²SCAN the spin moments within atomic spheres are Rh1 0.86, Rh2 0.94, Rh3 0.91, Pd 0.44, Pt1 0.39, Pt2 0.42, Pt3 0.31 μB. The magnetic atoms are taken to be those of Rh1, Rh2 and Rh3.", "The easiest direction is b. Spins along [1 0 −0.05] cost 0.94 meV per magnetic atom more, and along [0.36 0 1], the hardest, 1.22. The barrier between the first two is K = 4.26 MJ/m³, to within about 0.27 from the k-points and how they are summed.", "In meV per magnetic atom, the energy along [1 0 −0.05] less that along b is made of +0.82 from spin–orbit coupling in second variation with smearing, +0.12 from removing the smearing and +0.00 from the dipolar fields between the atoms (without a sample's shape). Half the change in each element's spin–orbit energy is Rh −0.01, Pd −0.03, Pt +0.46. That splits what two elements cause together equally between them, and would add up to the first part if second order were exact. Here the shares add up to +0.43, which is far from it, so they are at best a rough guide to which element causes the anisotropy.", "Orbital moments are means over a site's atoms, projected on orthogonalised (Löwdin) atomic orbitals, in second variation, and positive where parallel to the atom's spin.", "The dipolar part is summed over the spin density of the run without spin–orbit coupling. It leaves out each atom's field on itself, taking an atom to be all the points that lie nearest to it.", "In its projected form, r²SCAN sees the spin density only along the direction that is being tested, so a tilt of the spins away from that direction has no exchange field. Symmetry lets the spins cant when they lie along some of these directions. The projected form leaves out the energy of that canting, which can exceed the whole anisotropy, and reverse its sign.", "The finest k-mesh has 6,480 points. The directions' energies are summed on it by tetrahedra, which have no smearing but converge more slowly with the k-mesh. The density, the spin and orbital moments and the elements' shares have a Gaussian smearing of 0.1 eV. The PAW data and the cutoff, of 627 eV, are the defaults of the DFT code."]}, "run_times": {"this_property": ["r²SCAN single point (12 atoms, 240 k-points, spin-polarised): 48 s on 8 vCPUs (Intel Xeon).", "NumPy and SciPy, dipolar sum over the spin density: 8 s on 8 vCPUs (Intel Xeon).", "r²SCAN single point with force-theorem magnetic anisotropy, continued from the converged state, 2 runs (12 atoms, 240 k-points, spin-polarised): 7.3 min (1,920-point k-mesh for the non-self-consistent bands) and 22 min (6,480-point k-mesh for the non-self-consistent bands) on 8 vCPUs (Intel Xeon).", "Together these used 4.0 vCPU-hours."]}}